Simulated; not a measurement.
{"formula": "Ni3OF5", "space_group": "Amm2", "property": "effective masses", "method": {"name": "r²SCAN+U without spin–orbit coupling or phonons, as the bare bands' conductivity masses, averaged over each edge's carriers at 300 K", "program": "The DFT code and BoltzTraP2 26.3.1"}, "notes": ["A carrier's mass is the harmonic mean over directions.", "The distance to the next band is the least at one k-point, among the states within 0.1 eV of the edge.", "The moments are held in their order, which a real crystal may have lost at 300 K. Another order, even of nearly the same energy, can halve or double a heavy mass.", "Values are capped at 50 mₑ. A heavier mass is only rough, and the interpolation's noise can make it far too light.", "These masses can depend strongly on the U, and with the same U two codes differed by a quarter in one of our tests. Real carriers in such a crystal may hop as small polarons, which are left out.", "The remaining notes are on the crystal's structure and ground state.", "In our tests on five chlorides and bromides, the gap in r²SCAN with a U was up to 1.5 eV too narrow. We have tested no fluoride, whose gap may be several eV too narrow.", "r²SCAN+U can choose the wrong magnetic order, or give one to a crystal that really has none."], "caution": "Some of these results are doubtful; see the notes after them.", "values": {"electron_mass_mₑ": 24, "electron_masses_by_direction_mₑ": {"along b": 15, "along c": 20, "along a": "over 50"}, "electron_density_of_states_mass_mₑ": 12, "effective_density_of_conduction_states_at_300_K_per_cm3": 1.1e+21, "distance_to_the_next_conduction_band_of_its_spin_eV": 0.16, "hole_mass_mₑ": 2.1, "hole_masses_by_direction_mₑ": {"along c": 0.81, "along a": 9.7, "along b": 12}, "hole_density_of_states_mass_mₑ": 3.2, "effective_density_of_valence_states_at_300_K_per_cm3": 1.5e+20, "distance_to_the_next_valence_band_of_its_spin_eV": 0.15}, "structure": {"cell": {"a": 9.164, "b": 6.65, "c": 6.508}, "sites": [["Ni", "2a", 0, 0, 0], ["Ni", "2b", 0.5, 0, 0.4969], ["Ni", "4c", 0.1712, 0, 0.4986], ["Ni", "4c", 0.3332, 0, 0.0178], ["O", "4c", 0.3336, 0, 0.3112], ["F", "2a", 0, 0, 0.3046], ["F", "2a", 0, 0, 0.6944], ["F", "4c", 0.3348, 0, 0.7095], ["F", "4e", 0.5, 0.1978, 0.0085], ["F", "8f", 0.1664, 0.1976, 0.0039]], "relaxed_in": "r²SCAN+U (U = 2.4 eV on Ni)", "starting_structure": "a calculated one from the Alexandria database"}, "ground_state": {"method": "r²SCAN+U", "program": "dft", "energy_above_hull_meV_per_atom": 68, "magnetic_order": "antiferromagnetic"}, "notes_on_the_results": {"notes": ["Electrons: 15.2 mₑ along b, 19.5 along c and 160 along a, with a harmonic mean of 24.4. Their density-of-states mass, with all bands and valleys, is 12.2 mₑ. At the edge's own wavevector, the next band of its spin lies 0.25 eV higher. Among the states within 0.1 eV of the edge, that vertical distance falls to about 0.16 eV.", "The gap of these bands, 1.12 eV, is well under HSE06's, 2.60, but HSE06 can overstate the gaps of such compounds, so either may be the nearer.", "The magnetic cell is twice as large as the crystal's primitive cell. That folds the bands, so the next band can be the same one, brought from another wavevector."], "on_the_method": {"known_error": "We have no test on magnets or on bands as narrow as its electrons', whose masses depend strongly on the functional and the U, and whose real carriers often hop as small polarons."}}, "run_times": {"this_property": ["r²SCAN+U single point with band energies, 8 runs (36 atoms, 96 k-points, spin-polarised): from 47 s (bands at 36 k-points) to 6.1 min (bands at 160 k-points) on 16 vCPUs, summing to 27 min.", "BoltzTraP2, band interpolation and Boltzmann transport (36 atoms, 10 bands, 460 irreducible k-points): 6 s on 4 vCPUs (Intel Xeon).", "Together these used 7.3 vCPU-hours."]}}